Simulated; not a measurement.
{"formula": "SiO2", "space_group": "P1", "property": "band gap", "method": {"name": "HSE06, without phonons or spin–orbit coupling, but for the values that name the coupling", "program": "dft"}, "notes": ["Coordinates of k are in the reciprocal axes of the conventional cell."], "caution": "The crystal's structure or ground state is in some doubt; see the notes after the results.", "structure": {"cell": {"a": 8.614, "b": 8.653, "c": 16.478, "alpha": 91.14, "beta": 90.11, "gamma": 119.79}, "sites": [["Si", "1a", 0, 0, 0], ["Si", "1a", 0.0088, 0.3514, 0.5942], ["Si", "1a", 0.0187, 0.3397, 0.0716], ["Si", "1a", 0.0308, 0.024, 0.5396], ["Si", "1a", 0.291, 0.0083, 0.2597], ["Si", "1a", 0.2974, 0.6857, 0.3318], ["Si", "1a", 0.3263, 0.6816, 0.8344], ["Si", "1a", 0.3334, 0.0289, 0.7813], ["Si", "1a", 0.3309, 0.0062, 0.0718], ["Si", "1a", 0.3404, 0.6811, 0.5188], ["Si", "1a", 0.3618, 0.6782, 0.0213], ["Si", "1a", 0.3751, 0.0256, 0.5933], ["Si", "1a", 0.6367, 0.6683, 0.7477], ["Si", "1a", 0.6439, 0.3714, 0.8508], ["Si", "1a", 0.6415, 0.3351, 0.3139], ["Si", "1a", 0.6561, 0.7002, 0.2923], ["Si", "1a", 0.6761, 0.6625, 0.5602], ["Si", "1a", 0.6782, 0.3665, 0.0387], ["Si", "1a", 0.6874, 0.3321, 0.5014], ["Si", "1a", 0.695, 0.7016, 0.1048], ["Si", "1a", 0.9663, 0.3547, 0.7808], ["Si", "1a", 0.9669, 1.0022, 0.8126], ["Si", "1a", 0.9815, 0.3415, 0.2582], ["Si", "1a", 0.9881, 0.0307, 0.3524], ["O", "1a", 0.0228, 0.2074, 0.8001], ["O", "1a", 0.0303, 0.3102, 0.1673], ["O", "1a", 0.0613, 0.069, 0.4446], ["O", "1a", 0.0663, 0.2, 0.5906], ["O", "1a", 0.0652, 0.2064, 0.0215], ["O", "1a", 0.1038, 0.9684, 0.2983], ["O", "1a", 0.1113, 0.5452, 0.2879], ["O", "1a", 0.1169, 0.5455, 0.8172], ["O", "1a", 0.1239, 0.9686, 0.7796], ["O", "1a", 0.16, 0.5422, 0.0488], ["O", "1a", 0.1697, 0.9636, 0.5706], ["O", "1a", 0.1661, 0.9652, 0.0116], ["O", "1a", 0.1771, 0.5408, 0.5723], ["O", "1a", 0.2592, 0.9676, 0.1635], ["O", "1a", 0.2683, 0.6808, 0.4285], ["O", "1a", 0.3577, 0.8822, 0.2997], ["O", "1a", 0.3646, 0.8824, 0.8257], ["O", "1a", 0.3818, 0.6589, 0.925], ["O", "1a", 0.4066, 0.0527, 0.6899], ["O", "1a", 0.4101, 0.8791, 0.0451], ["O", "1a", 0.4212, 0.8755, 0.5617], ["O", "1a", 0.4412, 0.2156, 0.8315], ["O", "1a", 0.4418, 0.6388, 0.7702], ["O", "1a", 0.4416, 0.2135, 0.2775], ["O", "1a", 0.4491, 0.635, 0.31], ["O", "1a", 0.4851, 0.2111, 0.0662], ["O", "1a", 0.4971, 0.6306, 0.5136], ["O", "1a", 0.5064, 0.2109, 0.5505], ["O", "1a", 0.4972, 0.6312, 0.0676], ["O", "1a", 0.6316, 0.6104, 0.654], ["O", "1a", 0.6523, 0.2819, 0.4061], ["O", "1a", 0.6679, 0.4193, 0.9464], ["O", "1a", 0.688, 0.5487, 0.8032], ["O", "1a", 0.6949, 0.5412, 0.3118], ["O", "1a", 0.7013, 0.7568, 0.199], ["O", "1a", 0.745, 0.5386, 0.5175], ["O", "1a", 0.7402, 0.5415, 0.0963], ["O", "1a", 0.7785, 0.3016, 0.8231], ["O", "1a", 0.7773, 0.3012, 0.2589], ["O", "1a", 0.7818, 0.8722, 0.3495], ["O", "1a", 0.7856, 0.8755, 0.7617], ["O", "1a", 0.8205, 0.2984, 0.0471], ["O", "1a", 0.8295, 0.8675, 0.5543], ["O", "1a", 0.846, 0.2975, 0.5306], ["O", "1a", 0.8381, 0.8753, 0.0582], ["O", "1a", 0.9315, 0.9543, 0.9072], ["O", "1a", 0.9445, 0.3661, 0.6842], ["O", "1a", 1.0069, 0.212, 0.3185]], "relaxed_in": "r²SCAN", "starting_structure": "a calculated one from the Materials Project"}, "values": {"band_gap_eV": 7.54, "gap_type": "direct", "valence_top_at": "Γ", "conduction_bottom_at": "Γ", "least_direct_gap_eV": 7.54, "band_gap_with_spin_orbit_eV": 7.54}, "measured": ["Measured on SiO2 (quartz, P3121): band gap 9.0 eV (approximate).", "Measured on SiO2 (amorphous): band gap 8.9 eV (approximate).", "Measured on SiO2 (amorphous, fused silica): band gap 8.9 eV.", "Measured on SiO2 (P42/mnm): optical gap 8.75 eV (single crystal, 290 K, optical absorption threshold)."], "ground_state": {"method": "r²SCAN", "program": "dft", "energy_above_hull_meV_per_atom": 7, "band_gap_eV": 6.39, "magnetic_order": "none"}, "notes_on_the_results": {"notes": ["The valence bands are as high at a point near k = (−0.53, 0.24, 0.01), to within 0.01 eV.", "Spin–orbit coupling doesn't change the gap in r²SCAN on this structure, and so is taken not to change HSE06's.", "The remaining notes are on the crystal's structure and ground state.", "The crystal lies 7 meV per atom above another structure of this formula, a measured one (COD 9005017) in space group P3_221."], "on_the_method": {"known_error": "In our tests on 19 crystals other than halides to which it gave over 6 eV, HSE06 missed the measured gap, mostly an edge of absorption, by 0.65 eV on average, and was usually too narrow."}}, "run_times": {"this_property": ["HSE06 single point with band energies (72 atoms, 4 k-points, bands at 5 k-points): 51 s on 32 vCPUs (AMD EPYC).", "r²SCAN+SOC single point with band energies (72 atoms, 12 k-points, with a search for the band edges over many further k-points): 9.3 min on 16 vCPUs (AMD EPYC).", "Together these used 2.9 vCPU-hours.", "Of these, the runs added for a study of the band edges with spin–orbit coupling (methods run: r²SCAN+SOC) used 2.5 vCPU-hours.", "A calculation may also rest on runs that weren't added for it."]}}